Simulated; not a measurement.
{"formula": "NaNbSe2", "space_group": "P6_3/mmc", "property": "lattice thermal conductivity", "of": {"temperature_K": 300}, "method": {"name": "the phonons' Boltzmann equation with three-phonon, four-phonon and isotope scattering, and wave-like tunnelling between branches, on forces from r²SCAN", "program": "The DFT code, phono3py 4.13 and FourPhonon 1.3, with our own scripts for the force constants", "known_error": "In our test of r²SCAN near 300 K on 44 crystals that are bonded in three dimensions, it lay typically 13% above single crystals' measured values and 50% above polycrystals', and one in ten was off by a factor of 2."}, "notes": ["The crystal is taken as perfectly ordered, and any mixing of its elements on one kind of site, as in a solid solution, would usually lower the conductivity, and greatly if their masses differ widely.", "The conductivity is a mean over directions, for the perfect lattice as it is at 0 K, whether or not that survives to this temperature.", "The force constants were fitted to the forces in 78 randomly displaced supercells, with Born charges found by perturbation theory with r²SCAN.", "The strongest bonds set the cubic forces' share, which says little of a loosely held atom.", "The carriers' medians are weighted by the heat that each mode carries, and that of the free path needn't be the product of the other two. These medians follow whichever modes still carry the heat, so more scattering can raise them.", "The carriers' speed along a direction is only its part that way, and the figures that name no direction are of the mean.", "Branches are counted from the lowest at each wavevector.", "The phonons' mesh has 1,445 wavevectors, and a listed mode's share of the heat is that of all its equivalent wavevectors together. The modes nearest Γ also stand for the longer waves that the mesh misses, so their shares, and those of the lowest frequencies, depend on the mesh.", "Tunnelling between branches is in the conductivity, and is left out of the shares of the heat and of the medians.", "The grains' walls are taken to scatter every phonon. The values by axis within one grain include tunnelling.", "Wavevectors q are in the reciprocal axes of the conventional cell."], "structure": {"cell": {"a": 3.565, "c": 14.838}, "sites": [["Na", "2a", 0, 0, 0], ["Nb", "2b", 0, 0, 0.25], ["Se", "4f", "1/3", "2/3", 0.1395]], "relaxed_in": "r²SCAN", "starting_structure": "a calculated one from the Materials Project"}, "values": {"conductivity_W_per_m_K": 9.5, "conductivity_by_axis_W_per_m_K": {"a": 12, "b": 12, "c": 3.9}, "isotopically_pure_conductivity_W_per_m_K": 9.8, "conductivity_in_100_nm_grains_W_per_m_K": 6.3, "conductivity_by_axis_within_one_100_nm_grain_W_per_m_K": {"a": 7.9, "b": 7.9, "c": 3.2}, "frequency_below_which_heat_is_carried_in_100_nm_grains_cm-1": {"50%": 102, "90%": 176}, "percent_of_heat_by_the_lowest_three_branches_in_100_nm_grains": 45, "lattice_thermal_diffusivity_mm2_per_s": 5.0, "isochoric_heat_capacity_MJ_per_m3_K": 1.89, "heat_carriers": {"median_free_path_nm": 26, "median_speed_km_per_s": 2.4, "median_lifetime_ps": 13, "percent_of_heat_capacity_that_carries_half_the_heat": 4.3}, "heat_carriers_along_the_best_direction": {"median_speed_km_per_s": 2.0, "median_lifetime_ps": 13, "percent_of_heat_capacity_that_carries_half_the_heat": 2.2}, "heat_carriers_along_the_worst_direction": {"median_speed_km_per_s": 1.2, "median_lifetime_ps": 6.8, "percent_of_heat_capacity_that_carries_half_the_heat": 5.2}, "frequency_below_which_heat_is_carried_cm-1": {"50%": 90, "90%": 164}, "percent_of_heat_by_frequency_cm-1": {"0 to 20": 6, "20 to 40": 18, "40 to 60": 7, "60 to 80": 11, "80 to 100": 17, "100 to 120": 20, "120 to 140": 6, "140 to 160": 3, "160 to 180": 5, "180 to 200": 3, "over 200": 3}, "percent_of_heat_by_branch": {"1": 14, "2": 23, "3": 18, "4": 10, "5": 10, "6": 10, "7 to 24": 15}, "modes_that_carry_the_most_heat": [{"branch": 3, "at": "q = (1/17, 0, 0)", "equivalent_wavevectors": 6, "frequency_cm-1": 32, "speed_km_per_s": 4.9, "lifetime_ps": 150, "percent_of_heat": 8.1}, {"branch": 2, "at": "q = (1/17, 0, 0)", "equivalent_wavevectors": 6, "frequency_cm-1": 19, "speed_km_per_s": 2.9, "lifetime_ps": 320, "percent_of_heat": 6.0}, {"branch": 2, "at": "q = (1/17, 0, 1/5)", "equivalent_wavevectors": 12, "frequency_cm-1": 22, "speed_km_per_s": 2.8, "lifetime_ps": 48, "percent_of_heat": 1.3}, {"branch": 2, "at": "q = (1/17, 1/17, 0)", "equivalent_wavevectors": 6, "frequency_cm-1": 32, "speed_km_per_s": 2.9, "lifetime_ps": 92, "percent_of_heat": 1.2}, {"branch": 1, "at": "q = (1/17, 0, 1/5)", "equivalent_wavevectors": 12, "frequency_cm-1": 22, "speed_km_per_s": 2.8, "lifetime_ps": 38, "percent_of_heat": 1.1}, {"branch": 3, "at": "q = (1/17, 0, 1/5)", "equivalent_wavevectors": 12, "frequency_cm-1": 36, "speed_km_per_s": 4.5, "lifetime_ps": 14, "percent_of_heat": 1.1}, {"branch": 4, "at": "q = (2/17, 0, 0)", "equivalent_wavevectors": 6, "frequency_cm-1": 62, "speed_km_per_s": 4.6, "lifetime_ps": 35, "percent_of_heat": 1.0}, {"branch": 2, "at": "q = (2/17, 1/17, 1/5)", "equivalent_wavevectors": 24, "frequency_cm-1": 50, "speed_km_per_s": 2.8, "lifetime_ps": 26, "percent_of_heat": 1.0}], "heat_capacity_weighted_anharmonic_linewidth_percent_of_frequency": 0.85, "cubic_forces_at_classical_thermal_displacements_percent_of_harmonic": 16, "four_phonon_percent_of_heat_carrying_phonons_scattering": 8, "tunnelling_percent_of_conductivity": 1}, "ground_state": {"method": "r²SCAN", "program": "dft", "energy_above_hull_meV_per_atom": 0, "magnetic_order": "none"}, "notes_on_the_results": {"notes": ["The conductivity would be 11% higher without four-phonon scattering, and 3% lower in the relaxation-time approximation.", "Our own correction for the longest sound waves, which phono3py's mesh samples poorly, gives 9% of the conductivity.", "By the fitted force constants, the lowest optical mode at Γ is 42 cm⁻¹, moving the atoms mostly perpendicular to c, with 61% of its kinetic energy on Se and 39% on Nb; and the lowest mode of the waves that double the cell, at A, is 28 cm⁻¹, moving the atoms mostly perpendicular to c, with 59% of its kinetic energy on Se and 36% on Nb. Under 40 cm⁻¹ the fit can be off by tens of cm⁻¹, and can hide a weak instability. A mode can be low because its atoms are heavy, so these shares needn't show which atom is held most loosely.", "A separate calculation of its harmonic spectrum, by frozen waves, found no imaginary mode at its own wavevectors.", "The remaining notes are on the crystal's structure and ground state.", "At its size, the gap in r²SCAN is typically 20 to 40% too narrow, by our tests, and can be under half the real one."]}, "run_times": {"this_property": ["Drawing of randomly displaced supercells: 1 s on 4 vCPUs (Intel Xeon).", "r²SCAN single point, 62 runs: from 8 s (32 atoms, 15 k-points) to 24 s (40 atoms, 24 k-points) on 16 vCPUs (AMD EPYC), summing to 15 min.", "r²SCAN single point, 20 runs: from 20 s (40 atoms, 5 k-points) to 30 s (24 atoms, 20 k-points) on 4 vCPUs (AMD EPYC), summing to 8.7 min.", "r²SCAN DFPT permittivity and Born charges with their ground state (8 atoms, 243 k-points, further k-points of its own for the field's response): 15 s on 16 vCPUs (AMD EPYC).", "phono3py and FourPhonon, phonon Boltzmann transport with three-phonon scattering and randomly sampled four-phonon processes, after a fit of force constants to given forces (8 atoms, 1,445 three-phonon q-points): 4.0 min on 16 vCPUs (Intel Xeon).", "Together these used 5.6 vCPU-hours."]}}